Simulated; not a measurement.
{"formula": "MgRuIrSb", "space_group": "F-43m", "property": "plasma frequency and Fermi velocity", "method": {"name": "r²SCAN", "program": "The DFT code and BoltzTraP2 26.3.1", "known_error": "In our tests on 28 metals, its plasma frequencies missed the measured ones by 13% in the median and were mostly too high, most of all in the magnets Fe and FeSn, at 1.7 and 2.6 times the measured."}, "notes": ["BoltzTraP2 interpolated the bands from 286 irreducible k-points. The sums over the Fermi surface are at 300 K, without spin–orbit coupling. The plasma frequency is Drude's, unscreened. All electrons are taken to have one mean free path λ, which isn't calculated. Correlations that make electrons heavier are left out."], "structure": {"cell": {"a": 6.285}, "sites": [["Mg", "4a", 0, 0, 0], ["Ru", "4c", 0.25, 0.25, 0.25], ["Ir", "4d", 0.75, 0.75, 0.75], ["Sb", "4b", 0.5, 0.5, 0.5]], "relaxed_in": "r²SCAN", "starting_structure": "a calculated one from the Alexandria database"}, "values": {"plasma_frequency_eV": 2.29, "rms_fermi_velocity_1e5_m_per_s": 3.21, "resistivity_times_mean_free_path_1e-16_ohm_m2": 35.3}, "ground_state": {"method": "r²SCAN", "program": "dft", "energy_above_hull_meV_per_atom": 86, "magnetic_order": "none"}, "notes_on_the_results": {"notes": ["On their own k-mesh, these sums have 0.30 states per eV and atom at the Fermi level."]}, "run_times": {"this_property": ["r²SCAN single point with band energies, 5 runs (4 atoms, 9×9×9 k-mesh): from 7 s (bands at 56 k-points) to 15 s (bands at 320 k-points) on 4 vCPUs (AMD EPYC), summing to 60 s.", "BoltzTraP2, band interpolation and Boltzmann transport, 3 runs (4 atoms): from 11 s (4 bands, 120 irreducible k-points) to 12 s (5 bands, 286 irreducible k-points) on 4 vCPUs (AMD EPYC), summing to 35 s.", "Together these used 6.3 vCPU-minutes."]}}